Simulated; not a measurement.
{"formula": "Mn2FeZn", "space_group": "P4mm", "property": "optical response and colour of a metal", "method": {"name": "r²SCAN", "program": "dft", "known_error": "In our tests on 21 metals, its reflectance near 633 nm missed the measured one by 4 percentage points in the median, but by 19 to 28 in copper, TiN and AuAl₂, and in an earlier test by 38 in VN."}, "notes": ["The spectrum is that of independent particles, without local fields or spin–orbit coupling. The free electrons' damping isn't calculated, but taken as 0.1 eV. The transitions between bands are smeared by 0.1 eV, and their lifetimes, which would smooth peaks and dips, are left out.", "A reflectance is a flat surface's at normal incidence, and the colour is that of its mirror reflection in daylight. They and ε are means over polarisations. The film is free-standing and has that mean ε, and the sunlight is AM1.5G. The sphere is far smaller than the wavelength, and a value for a range is a mean over photon energy.", "These are the figures of the magnetic order that is given, and can change much with that order. The plasma energy and colour can be far off if the moments are false.", "The lowest plasmon is taken as the first energy at which ε₁ rises through zero with an ε₂ under 2, or under 5 if that zero is sharp. The strongest peak of energy loss can lie far higher. Over 8 eV ε₁ often grazes zero, so the plasmon can be many eV wide, and another zero could have counted. Its energy hasn't been tested against measurement.", "The remaining notes are on the crystal's structure and ground state.", "r²SCAN puts the magnetic metals Cr, Fe and Co too low in energy beside many of their compounds, so one that has been made can seem unstable, most of all where that element is among its competing phases.", "r²SCAN can give a metal moments that are too large, or that the real one lacks, and can choose the wrong order.", "r²SCAN's large moments on Mn made several metals' volumes over 5% too large in our tests."], "structure": {"cell": {"a": 2.673, "c": 7.603}, "sites": [["Mn", "1a", 0, 0, 0], ["Mn", "1b", 0.5, 0.5, 0.2606], ["Fe", "1a", 0, 0, 0.5055], ["Zn", "1b", 0.5, 0.5, 0.7472]], "relaxed_in": "r²SCAN", "starting_structure": "a calculated one from the Alexandria database"}, "values": {"unscreened_plasma_energy_of_free_electrons_eV": 3.25, "least_unscreened_plasma_energy_over_polarisations_eV": 2.35, "polarisation_of_plasmon_and_onset": "across c", "lowest_plasmon_eV": 12.38, "interband_onset_eV": null, "reflectance_percent": {"450 nm": 53, "550 nm": 52, "633 nm": 62, "650 nm": 63}, "permittivity_at_633_nm": {"ε1": -7.5, "ε2": 17}, "interband_ε2": {"0.5 eV": 109, "0.75 eV": 60, "1 eV": 51, "1.25 eV": 40, "1.5 eV": 30, "2 eV": 16, "3 eV": 12, "5 eV": 7.5}, "plasmonic_quality_−ε1/ε2_at_633_nm": 0.43, "colour_CIELAB": {"L*": 79, "a*": 6, "b*": 2, "C*": 6}, "sunlight_absorbed_by_an_opaque_piece_percent": 37, "daylight_through_a_10_nm_film_percent": 29, "width_of_hyperbolic_range_eV": 0.0, "absorption_of_a_small_sphere_in_water_um2_per_um3": {"400 to 700 nm": 18, "700 to 1350 nm": 4.3}, "mean_interband_ε2_from_800_to_2500_nm": 54}, "ground_state": {"method": "r²SCAN", "program": "dft", "energy_above_hull_meV_per_atom": 79, "magnetic_order": "antiferromagnetic"}, "notes_on_the_results": {"notes": ["The free electrons' plasma energy is 3.25 eV (3.6 across c and 2.4 along c). The plasmon is given for light polarised across c, where the crystal conducts best. That polarisation's ε₁ first rises through zero at 2.44 eV, but with an ε₂ of 15 that is too damped to count as a plasmon. The lowest zero that is sharp, or has little loss, is the plasmon at 12.38 eV.", "For light polarised across c, the ε₂ of the transitions between bands is already over 1 at 0.3 eV, the lowest energy that is looked at, so no onset is given. A clear window, in which it stays under 1 just above the plasmon, is looked for only where the plasmon lies under 5 eV.", "At 633 nm, depending on the polarisation, it reflects 59% across c and 68% along c, a contrast of 9 points.", "The absorption of a small sphere of it in water has no strong, clear peak between 0.5 and 5 eV, but rises to 61 μm² per μm³ by 5 eV. The sphere's plasmon needs ε₁ near −3.5 and a small ε₂.", "From 0.3 eV, the lowest energy that is looked at, to 0.59 eV, ε₁ is negative for one polarisation and positive for another, and that is the widest of several such stretches. But to count as hyperbolic it has to be larger in size than ε₂ in both, and no such range is 0.05 eV wide. Within that stretch it comes nearest at 0.48 eV, where ε is −36 + 107i across c and 60 + 148i along c."]}, "run_times": {"this_property": ["r²SCAN single point with independent-particle optics (8 atoms, 1,944 k-points, 972-point k-mesh for the optics, 124 bands, k·p interpolation between the k-points, spin-polarised): 1.8 min on 16 vCPUs (AMD EPYC)."]}}